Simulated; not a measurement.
{"formula": "Pu3Co", "space_group": "Cmcm", "property": "plasma frequency and Fermi velocity", "method": {"name": "r²SCAN", "program": "The DFT code and BoltzTraP2 26.3.1", "known_error": "In our tests on 28 metals, its plasma frequencies missed the measured ones by 13% in the median and were mostly too high, most of all in the magnets Fe and FeSn, at 1.7 and 2.6 times the measured."}, "notes": ["BoltzTraP2 interpolated the bands from 4753 irreducible k-points. The sums over the Fermi surface are at 300 K, without spin–orbit coupling. The plasma frequency is Drude's, unscreened. All electrons are taken to have one mean free path λ, which isn't calculated. Correlations that make electrons heavier are left out.", "In reality an actinide's 5f bands are much changed by spin–orbit coupling and by correlation, which are left out, so these figures are only a rough guide wherever those bands reach the Fermi level.", "These are the figures of the magnetic order that is given, and can change much with that order.", "The remaining notes are on the crystal's structure and ground state.", "A partly filled 5f shell has several states in r²SCAN, and a calculation can end in one that is up to 0.1 eV per atom above the lowest, with another gap and another ranking of the magnetic orders. In our tests, r²SCAN's volumes for metals with moments on plutonium ran from 6% too small to 10% too large.", "The ground state's moments on plutonium are the spins alone, without the orbital moments that spin–orbit coupling brings. The real moments on plutonium, and their order, may be quite different, and in many such metals they vanish.", "DFT can miss strong correlation in the 5f bands of plutonium, so the real states at the Fermi level may be quite different.", "r²SCAN can give a metal moments that are too large, or that the real one lacks, and can choose the wrong order."], "caution": "The crystal's structure or ground state is in some doubt; see the notes after the results.", "values": {"plasma_frequency_eV": 1.41, "rms_fermi_velocity_1e5_m_per_s": 1.07, "resistivity_times_mean_free_path_1e-16_ohm_m2": 30.8, "lowest_plasma_frequency_eV": 1.23, "highest_plasma_frequency_eV": 1.64, "resistivity_times_mean_free_path_along_best_axis_1e-16_ohm_m2": 24.1, "resistivity_times_mean_free_path_along_worst_axis_1e-16_ohm_m2": 38.0}, "structure": {"cell": {"a": 3.496, "b": 11.691, "c": 9.204}, "sites": [["Pu", "4c", 0, 0.0761, 0.25], ["Pu", "8f", 0, 0.3636, 0.0603], ["Co", "4c", 0, 0.7684, 0.25]], "relaxed_in": "r²SCAN", "starting_structure": "a measured one from the Crystallography Open Database"}, "ground_state": {"method": "r²SCAN", "program": "dft", "energy_above_hull_meV_per_atom": 0, "magnetic_order": "antiferromagnetic"}, "notes_on_the_results": {"notes": ["The plasma frequency is 1.64 eV along a, 1.32 along c and 1.23 along b, with a root mean square of 1.41. On their own k-mesh, these sums have 1.56 states per eV and atom at the Fermi level.", "The resistivity times λ is 24.1 × 10⁻¹⁶ Ω m² along a, 33.7 along c and 38.0 along b, with a harmonic mean of 30.8.", "The remaining notes are on the crystal's structure and ground state.", "Its volume ends 7% larger and its cell's b ends 7% longer than in the measured structure from which it began, which is beyond the usual error."]}, "run_times": {"this_property": ["r²SCAN single point with band energies, 41 runs (16 atoms, 288 k-points, spin-polarised): from 3.8 min (bands at 160 k-points) to 8.9 min (bands at 264 k-points) on 16 vCPUs (AMD EPYC), summing to 4.1 h.", "BoltzTraP2, band interpolation and Boltzmann transport, 5 runs (16 atoms, 48 bands): from 7 s (268 irreducible k-points) to 25 s (1,710 irreducible k-points) on 4 vCPUs, summing to 60 s.", "BoltzTraP2, band interpolation and Boltzmann transport (16 atoms, 48 bands, 4,753 irreducible k-points): 1.8 min on 32 vCPUs (Intel Xeon).", "Together these used 67 vCPU-hours."]}}